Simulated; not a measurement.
{"formula": "Fe3PdAl4", "space_group": "P2/m", "property": "magnetic moments under pressure", "method": {"name": "r²SCAN, from cells of slightly less and more volume with the shape and atoms relaxed, at 0 K", "program": "dft", "known_error": "In our tests of r²SCAN on three strongly magnetic metals, the net moment's fall with pressure was within 12% of the measured one in two of them, but three times too small in YFe₂, and in 29 crystals whose d ln m/d ln V was 1 or more, another meta-GGA found no magnetic order in half, and typically differed by a factor of two in the rest."}, "notes": ["The remaining notes are on the crystal's structure and ground state.", "r²SCAN puts the magnetic metals Cr, Fe and Co too low in energy beside many of their compounds, so one that has been made can seem unstable, most of all where that element is among its competing phases.", "r²SCAN can give a metal moments that are too large, or that the real one lacks, and can choose the wrong order."], "values": {"log_moment_slope_with_log_volume": 1.39, "hydrostatic_bulk_modulus_GPa": 130}, "structure": {"cell": {"a": 4.15, "b": 3.039, "c": 8.285, "beta": 94.22}, "sites": [["Fe", "1a", 0, 0, 0], ["Fe", "2m", 0.4626, 0, 0.2405], ["Pd", "1c", 0, 0, 0.5], ["Al", "1e", 0.5, 0.5, 0], ["Al", "1h", 0.5, 0.5, 0.5], ["Al", "2n", 0.0295, 0.5, 0.7547]], "relaxed_in": "r²SCAN", "starting_structure": "a calculated one from the Alexandria database"}, "ground_state": {"method": "r²SCAN", "program": "dft", "energy_above_hull_meV_per_atom": 40, "magnetic_order": "antiferromagnetic"}, "notes_on_the_results": {"notes": ["With 2% less and more volume (steps of 0.02 in ln V), and the shape and atoms relaxed, in the same magnetic order, the pressure changes by +2.71 and −2.49 GPa, which is a bulk modulus of 130 GPa. Each 1% of volume changes a by 0.34%, b by 0.35% and c by 0.33%, and the angles too.", "The integral of the spin density's size, which is 0.97 μB per atom, changes by −2.84% when squeezed and by +2.71% when stretched, so d ln m/d ln V is 1.39.", "The remaining notes are on the crystal's structure and ground state.", "The crystal's relaxation began in space group Pmmm with 8 atoms in the primitive cell, and didn't keep that symmetry."]}, "run_times": {"this_property": ["r²SCAN relaxation in a fixed cell, 9 runs (16 atoms, 384 k-points, spin-polarised): from 28 s (3 steps) to 95 s (4 steps) on 16 vCPUs, summing to 7.0 min."]}}